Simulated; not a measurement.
{"formula": "Li8TaO6", "space_group": "P-1", "property": "dielectric response", "method": {"name": "r²SCAN finite displacements for the vibrations and the Born charges, by forces and Berry phases, and HSE06 perturbation theory for the electronic permittivity, at 0 K, in its magnetic order", "program": "dft", "known_error": "In our tests of this method on magnetic insulators in which HSE06 gave a value, most of them with a U, the electronic permittivity was typically 5% from the measured one (12 crystals, whose mean errors reached 10%), and the static one typically 7% (15, many measured at room temperature, whose mean errors reached 21%), but no tested crystal had a moment on a 4d or 5d metal."}, "notes": ["Perturbation theory here doesn't take r²SCAN with spin, so the electronic permittivity is HSE06's, on the same structure.", "The indices and the reflectance, at normal incidence, hold well below the gap and above the vibrations, and the polarisability is by Clausius and Mossotti's relation. A single permittivity is a mean over directions, and the single index and the reflectance follow from the mean electronic permittivity. The principal indices are listed lowest first, and the birefringence is their spread.", "Tensors have x along a and y in the plane of a and b, and a Born tensor is that of the atom at its site's listed position, with a row for each direction of the field. An element's sites are numbered in the structure's order.", "The listed frequencies are harmonic, at Γ and transverse, with each degenerate set given once. Stability away from Γ wasn't calculated.", "The values leave out spin–orbit coupling.", "The remaining notes are on the crystal's structure and ground state.", "The magnetic orders were compared without spin–orbit coupling, which is strong on Ta, and can change which is lowest.", "r²SCAN can choose the wrong magnetic order, or give one to a crystal that really has none."], "caution": "Some of these results are doubtful; see the notes after them.", "values": {"static_permittivity": 12.4, "electronic_permittivity": 3.29, "ionic_permittivity": 9.12, "refractive_index": 1.81, "principal_refractive_indices": [1.792, 1.817, 1.835], "birefringence": 0.043, "reflectance_below_the_gap": 0.084, "electronic_polarisability_Å3_per_formula_unit": 13.4, "static_permittivity_tensor": [[13.0, -1.1, -0.3], [-1.1, 12.0, -0.6], [-0.3, -0.6, 12.3]], "electronic_permittivity_tensor": [[3.25, -0.01, 0.07], [-0.01, 3.3, -0.01], [0.07, -0.01, 3.32]], "born_charges_e": [{"site": "Li1", "mean": 1.0, "tensor": [[0.84, 0.19, -0.14], [0.15, 1.02, -0.04], [-0.03, 0, 1.13]]}, {"site": "Li2", "mean": 0.98, "tensor": [[0.81, -0.18, 0.05], [-0.15, 1.0, 0.13], [0.03, 0.01, 1.12]]}, {"site": "Li3", "mean": 1.03, "tensor": [[1.17, -0.02, -0.03], [0, 1.2, -0.02], [-0.01, 0, 0.73]]}, {"site": "Li4", "mean": 1.03, "tensor": [[1.14, 0.01, 0.19], [-0.01, 0.76, -0.1], [0.05, -0.01, 1.2]]}, {"site": "Ta", "mean": 4.11, "tensor": [[4.17, -0.08, -0.7], [-0.03, 3.99, 0.03], [-0.65, 0.03, 4.18]]}, {"site": "O1", "mean": -2.1, "tensor": [[-2.54, -0.01, 0.86], [-0.02, -1.64, -0.03], [0.71, -0.01, -2.13]]}, {"site": "O2", "mean": -2.0, "tensor": [[-1.76, 0.53, -0.29], [0.48, -2.14, 0.59], [-0.21, 0.55, -2.1]]}, {"site": "O3", "mean": -1.99, "tensor": [[-1.76, -0.48, -0.27], [-0.43, -2.2, -0.55], [-0.21, -0.55, -2.03]]}], "infrared_active_frequencies_cm-1": [185, 212, 230, 244, 254, 305, 314, 323, 369, 382, 405, 447, 458, 464, 514, 543, 548, 570, 616, 626, 634], "permittivity_that_each_adds": [1.76, 0.73, 0.25, 0.35, 1.22, 0.03, 1.64, 0.3, 0.17, 0.08, 0.11, 0.31, 0.04, 0.02, 0.52, 0.65, 0.66, 0.19, 0.03, 0.04, 0.05], "other_optical_frequencies_cm-1": [195, 197, 217, 264, 301, 339, 378, 392, 400, 419, 429, 458, 473, 493, 532, 546, 558, 613, 624, 656, 697], "highest_polar_longitudinal_frequency_cm-1": 793}, "structure": {"cell": {"a": 5.33, "b": 5.446, "c": 5.932, "alpha": 91.01, "beta": 116.07, "gamma": 118.96}, "sites": [["Li", "2i", 0.1293, 0.2355, 0.636], ["Li", "2i", 0.2625, 0.4973, 0.3674], ["Li", "2i", 0.3009, 0.6301, 0.9745], ["Li", "2i", 0.4126, 0.8986, 0.6481], ["Ta", "1a", 0, 0, 0], ["O", "2i", 0.1291, 0.9052, 0.7542], ["O", "2i", 0.1541, 0.7629, 0.2442], ["O", "2i", 0.4783, 0.3917, 0.2388]], "relaxed_in": "r²SCAN", "starting_structure": "a calculated one from the Open Quantum Materials Database"}, "ground_state": {"method": "r²SCAN", "program": "dft", "energy_above_hull_meV_per_atom": 91, "magnetic_order": "antiferromagnetic"}, "notes_on_the_results": {"notes": ["Of the 9.12 that the ions add to the mean permittivity, 1.76 comes from the vibration at 185 cm⁻¹ (kinetic energy 49% O, 27% Li and 24% Ta), 1.64 from that at 314 cm⁻¹ (65% O and 29% Li) and 1.22 from that at 254 cm⁻¹ (49% Li, 39% O and 12% Ta). The polar vibrations' mean frequency, weighted by what each adds and taken over inverse squares, is 267 cm⁻¹.", "The lowest optical vibration's kinetic energy is 49% O, 27% Li and 24% Ta, and the highest one's 87% O and 13% Li.", "Where the gap without exact exchange is narrow or closed, as it is here, HSE06's electronic permittivity can be far off.", "Whether it has a gap depends on its magnetic state, since it is a metal in at least one other that was tried.", "The structure's symmetry forbids piezoelectricity.", "For comparison, the crystal was relaxed again and calculated wholly in PBEsol, with a U of 2.5 eV on Ta. Its volume there is 0.4% larger. That gives a mean electronic permittivity of 3.64 and a static one of 13.1, with the lowest vibration at 183 cm⁻¹. That relaxation, and any run in PBEsol with phonons or Berry phases, count in this record's times, but not in its values.", "The remaining notes are on the crystal's structure and ground state.", "The crystal's relaxation began in space group R-3 with 15 atoms in the primitive cell, and didn't keep that symmetry.", "Without a U, the gap in r²SCAN of a compound with moments on an open d shell can be several times too narrow."]}, "run_times": {"this_property": ["r²SCAN finite-difference Γ-point phonons with their ground state (30 atoms, 168 k-points, spin-polarised): 1.9 h on 16 vCPUs (AMD EPYC).", "r²SCAN single point with Berry-phase polarisation, 46 runs (30 atoms, 196 k-points, spin-polarised): 1.9 to 5.0 min each on 16 vCPUs (AMD EPYC), summing to 2.4 h.", "HSE06 single point (30 atoms, 32 k-points, spin-polarised): 46 s on 16 vCPUs (AMD EPYC).", "HSE06 DFPT permittivity and Born charges with their ground state (30 atoms, 32 k-points, spin-polarised): 23 min on 32 vCPUs (AMD EPYC).", "PBEsol+U single point, 3 runs (30 atoms, spin-polarised): from 11 s (48 k-points) to 22 s (168 k-points) on 16 vCPUs (AMD EPYC), summing to 45 s.", "PBEsol+U search for the lowest filling of the orbitals (30 atoms, 12 k-points, spin-polarised, light settings): 37 s on 4 vCPUs (AMD EPYC).", "PBEsol+U relaxation (30 atoms, 48 k-points, spin-polarised, 7 steps): 17 s on 16 vCPUs (AMD EPYC).", "PBEsol+U single point with band energies, 3 runs (30 atoms, 168 k-points, spin-polarised): from 20 s (bands at 15 k-points) to 41 s (bands at 145 k-points) on 16 vCPUs (AMD EPYC), summing to 83 s.", "PBEsol+U DFPT Γ-point phonons, permittivity and Born charges with their ground state (30 atoms, 90 k-points, 144-point k-mesh for the field's response in a reduced basis, spin-polarised): 59 min on 16 vCPUs (AMD EPYC).", "Together these used 97 vCPU-hours."]}}